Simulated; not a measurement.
{"series": "Core levels of the products of the adsorption of the hydrides of group 16 on bare Si(100), with buckled dimers (p(2×2))", "what_changes": "the element", "about": "These values are gathered from the members' own records, and the series may have further members that aren't given here. A pair of members is compared in the methods that have both. The methods disagree on it if two put it in opposite orders, each by more than any stated margin, and it's otherwise too close to tell if one is within that margin. Signs are counted likewise. A percentage is null where the mean size is within the margin. Agreement between methods doesn't show that they're right.", "quantities": [{"quantity": "shift of the named atom's line from the free molecule's, in eV", "methods_and_checks": ["Plane-wave PAW DFT in VASP 6.6.1, as the difference of total energies with and without a core hole, corrected on a surface for the hole's periodic images. Each functional takes the same structure, which r²SCAN+rVV10 in our DFT code relaxed, mostly from a learned potential's proposal. Each element's binding energies are tied to one measured line, so the functionals' agreement on their size shows little, and it's their changes between members that test them. The runs have a frozen core, and on our test molecules r²SCAN's 2p shifts of Al, Si, P and S were on average 6 to 7% larger than all-electron PySCF's, by up to 0.6 eV, and some metals' were off by as large a share or more. A small shift whose initial- and final-state parts nearly cancel can be off by a larger one. A member with unlike atoms of an element gives the sort that its note names. Unless the quantity names an element, that atom can be of another element from one member to the next, as the one that binds comes first. Outside metals each face has its own zero, its vacuum level, so a change of binding energy between faces includes that of their potentials, and spectra wouldn't show it as it stands. Members can differ in their site and coverage, and their own records have the known errors."], "members": [{"member": "H2S", "note": "2p3/2 of S in SH, bonded to H, and to Si of the surface; counted from free H2S's S bonded to 2 H; its own record has a doubt; its sort is unchecked against measurements", "r²SCAN": -3.04, "HSE06": -3.08, "PBEsol": -3.06}, {"member": "H2Se", "note": "3d5/2 of Se in HSe, bonded to H, and to Si of the surface; counted from free H2Se's Se bonded to 2 H; its own record has a doubt; its sort is unchecked against measurements", "r²SCAN": -2.91, "HSE06": -2.94, "PBEsol": -2.92}], "agreement": {"margin": 0.1, "all methods": {"on_each_member's_sign": {"agree": 2, "disagree": 0}, "on_each_pair's_order": {"agree": 1, "disagree": 0}}, "HSE06 against r²SCAN": {"on_each_member's_sign": {"agree": 2, "disagree": 0}, "on_each_pair's_order": {"agree": 1, "disagree": 0}, "mean_difference": -0.035, "mean_absolute_difference_as_percent_of_the_mean_size": 1.2, "mean_absolute_difference_in_changes_between_members_as_percent_of_their_mean_size": 7.7}, "PBEsol against r²SCAN": {"on_each_member's_sign": {"agree": 2, "disagree": 0}, "on_each_pair's_order": {"agree": 1, "disagree": 0}, "mean_difference": -0.015, "mean_absolute_difference_as_percent_of_the_mean_size": 0.5, "mean_absolute_difference_in_changes_between_members_as_percent_of_their_mean_size": 7.7}}}, {"quantity": "shift from the substrate's own line, of a surface atom that the species has changed, in eV", "methods_and_checks": ["Plane-wave PAW DFT in VASP 6.6.1, as the difference of total energies with and without a core hole, corrected on a surface for the hole's periodic images. Each functional takes the same structure, which r²SCAN+rVV10 in our DFT code relaxed, mostly from a learned potential's proposal. Each element's binding energies are tied to one measured line, so the functionals' agreement on their size shows little, and it's their changes between members that test them. The runs have a frozen core, and on our test molecules r²SCAN's 2p shifts of Al, Si, P and S were on average 6 to 7% larger than all-electron PySCF's, by up to 0.6 eV, and some metals' were off by as large a share or more. A small shift whose initial- and final-state parts nearly cancel can be off by a larger one. A member with unlike atoms of an element gives the sort that its note names. Unless the quantity names an element, that atom can be of another element from one member to the next, as the one that binds comes first. Outside metals each face has its own zero, its vacuum level, so a change of binding energy between faces includes that of their potentials, and spectra wouldn't show it as it stands. Members can differ in their site and coverage, and their own records have the known errors."], "members": [{"member": "H2S", "note": "2p3/2 of surface Si bonded to 3 Si, and to S of the species; its own record has a doubt; its sort is unchecked against measurements", "r²SCAN": 0.31, "HSE06": 0.3, "PBEsol": 0.3}, {"member": "H2Se", "note": "2p3/2 of surface Si bonded to 3 Si, and to Se of the species; its own record has a doubt; its sort is unchecked against measurements", "r²SCAN": 0.26, "HSE06": 0.25, "PBEsol": 0.26}], "agreement": {"margin": 0.1, "all methods": {"on_each_member's_sign": {"agree": 2, "disagree": 0}, "on_each_pair's_order": {"agree": 0, "disagree": 0, "too_close_to_tell": 1}}, "HSE06 against r²SCAN": {"on_each_member's_sign": {"agree": 2, "disagree": 0}, "on_each_pair's_order": {"agree": 0, "disagree": 0, "too_close_to_tell": 1}, "mean_difference": -0.01, "mean_absolute_difference_as_percent_of_the_mean_size": 3.5, "mean_absolute_difference_in_changes_between_members_as_percent_of_their_mean_size": null}, "PBEsol against r²SCAN": {"on_each_member's_sign": {"agree": 2, "disagree": 0}, "on_each_pair's_order": {"agree": 0, "disagree": 0, "too_close_to_tell": 1}, "mean_difference": -0.005, "mean_absolute_difference_as_percent_of_the_mean_size": 1.8, "mean_absolute_difference_in_changes_between_members_as_percent_of_their_mean_size": null}}}]}